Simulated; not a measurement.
{"formula": "BaCe2CoS5", "space_group": "I4/mcm", "property": "lattice thermal conductivity", "of": {"temperature_K": 600}, "method": {"name": "the phonons' Boltzmann equation with three-phonon, four-phonon and isotope scattering but none by spins, and wave-like tunnelling between branches, on forces from r²SCAN", "program": "The DFT code, phono3py 4.13 and FourPhonon 1.3, with our own scripts for the force constants", "known_error": "In our tests near 300 K, some in PBEsol, crystals that were too anharmonic for this method or had imaginary modes came out at 0.3 to 4 times the measured value."}, "notes": ["Wavevectors q are in the reciprocal axes of the conventional cell.", "The remaining notes are on the crystal's structure and ground state.", "r²SCAN leaves the 4f electron of trivalent Ce at the Fermi level, which can make an insulator a metal. A partly filled 4f shell has several states in r²SCAN, and a calculation can end in one that is up to 0.1 eV per atom above the lowest.", "Beside the open 4f shell of trivalent Ce, Eu or Yb, the gap in r²SCAN usually opens at the 4f levels, and was 4 to 8 times too narrow in our tests on five oxides.", "r²SCAN can choose the wrong magnetic order, or give one to a crystal that really has none."], "caution": "Some of these results are doubtful; see the notes after them.", "values": {"conductivity_W_per_m_K": null}, "structure": {"cell": {"a": 7.897, "c": 13.536}, "sites": [["Ba", "4a", 0, 0, 0.25], ["Ce", "8h", 0.163, 0.663, 0], ["Co", "4b", 0, 0.5, 0.25], ["S", "4c", 0, 0, 0], ["S", "16l", 0.147, 0.647, 0.3639]], "relaxed_in": "r²SCAN", "starting_structure": "a measured one from the Crystallography Open Database"}, "ground_state": {"method": "r²SCAN", "program": "dft", "energy_above_hull_meV_per_atom": 0, "magnetic_order": "antiferromagnetic", "kind_of_order_is_decided_in_this_method": false}, "notes_on_the_results": {"notes": ["Those differ slightly, which adds to the error of any difference between the runs, and can by itself fail a check.", "The conductivity isn't settled, since at 600 K the calculated widths of its phonons are on average 9.9% of their frequencies, and we trust this perturbation theory only up to 8%. Without four-phonon scattering, whose calculated rates are unsure once they are so high, the mean width would be 6.2%. The fitted force constants give no imaginary phonon.", "The solution itself came to 0.64 W/(m K), as a mean over directions. That and the figures below may be far off, and count as no values. In our tests, crystals that were too anharmonic mostly came out at 0.4 to 0.9 times their measured conductivities, but CuI at 4 times. The force constants were fitted to the forces in 34 randomly displaced supercells, without the long-range forces of Born charges, for which the crystal's gap in r²SCAN is too narrow.", "By direction, the solution came to 0.63 W/(m K) in the plane of a and b, and 0.66 along c.", "The forces are those of the antiferromagnetic state that was calculated, at 0 K. Its spins then have less symmetry than the crystal, so the fit averages the force constants over their domains, and misses the harmonic forces by 3.1%. Heat that the spins carry is left out, and so is their scattering of phonons. That scattering would lower the lattice's part, above all where the spins are disordered. In our test at 300 K, MnF₂, MnO and MnTe, and NiO and Fe₂O₃ with a U, came out at 0.7 to 1.4 times their measured conductivities, but Cr₂O₃ at 3.4 times.", "The heat capacity is 1.74 MJ/(m³ K). In displacements as large as classical thermal motion's, the cubic forces are 26% of the harmonic ones. The strongest bonds set that figure, which says little of a loosely held atom. Over all the modes, most of which carry little heat, the phonons' widths are on average 9.9% of their frequencies, and would be 6.2% without four-phonon scattering. Four-phonon collisions make 26% of the scattering of those that carry the heat.", "Half of the heat is carried by phonons below 38 cm⁻¹, and nine tenths below 137, in a spectrum that reaches 380 and whose widest gap runs from 247 to 329. Half is carried by free paths of over 6.9 nm, in modes that hold 0.61% of the heat capacity. Half is carried by phonons that are faster than 2.3 km/s, and half by those that live longer than 2.7 ps. These medians follow whichever modes still carry the heat, so more scattering can raise them.", "By frequency, in steps of 20 cm⁻¹ from zero, the shares of the heat are 13, 39, 15, 6, 9, 5, 3, 3, 1 and 1%, with 4% above 200. By branch, counted from the lowest at each wavevector, the first 6 carry 18, 26, 21, 3, 1 and 0%, and the other 48 together 31%.", "These are the 8 modes with the largest shares of the heat on this mesh of 490 wavevectors, each with its number of equivalent wavevectors, its frequency, speed and lifetime, and their joint share: branch 3 at q = (0, 0, 1/5), ×2, 23 cm⁻¹, 4.6 km/s, 18 ps, 5.8%; branch 3 at q = (1/7, 0, 0), ×4, 26 cm⁻¹, 4.1 km/s, 6.5 ps, 4.5%; branch 2 at q = (1/7, 0, 0), ×4, 17 cm⁻¹, 2.7 km/s, 14 ps, 4.0%; branch 1 at q = (1/7, 0, 1/5), ×8, 19 cm⁻¹, 2.4 km/s, 11 ps, 3.9%; branch 3 at q = (1/7, 0, 1/5), ×8, 35 cm⁻¹, 4.2 km/s, 3.2 ps, 3.7%; branch 2 at q = (1/7, 0, 1/5), ×8, 21 cm⁻¹, 2.6 km/s, 7.2 ps, 3.1%; branch 3 at q = (1/7, 1/7, 0), ×4, 39 cm⁻¹, 4.2 km/s, 5.0 ps, 2.9%; branch 2 at q = (1/7, 1/7, 1/5), ×8, 26 cm⁻¹, 2.5 km/s, 7.3 ps, 2.6%. The modes nearest Γ also stand for the longer waves that the mesh misses, so their shares, and those of the lowest frequencies, depend on the mesh. The four-phonon rates are sampled at random, so the lifetime and share of a mode that is scattered mostly that way can be far off.", "It would be 26% higher without four-phonon scattering, the same with one isotope of each element, and the same by relaxation times. Tunnelling between modes gives 38% of it, or 0.24 W/(m K), which is left out of the shares of the heat above. Our own correction for the longest sound waves, which phono3py's mesh samples poorly, gives 9% of the conductivity. In grains of 100 nm, whose walls scatter every phonon, it is 0.59 W/(m K), or 92% as much. That includes 0.24 W/(m K) of tunnelling, which was calculated again with the walls' scattering added to the modes' widths. Of the heat in those grains, tunnelling aside, half is carried below 44 cm⁻¹ and nine tenths below 148, and the lowest three branches carry 60%. Tunnelling isn't calculated again for the mean values without four-phonon scattering and with one isotope of each element, but is held at 0.24 W/(m K).", "By the fitted force constants, the lowest optical mode at Γ is 55 cm⁻¹, moving the atoms mostly perpendicular to c, with 100% of its kinetic energy on Ce; and the lowest mode of the waves that double the cell, at q = (1/2, 0, 1/2), is 50 cm⁻¹, with 47% of its kinetic energy on Ce, 37% on Ba and 11% on S. A mode can be low because its atoms are heavy, so these shares needn't show which atom is held most loosely.", "At 600 K its phonons are strongly damped. Heat then also shifts their frequencies, which is left out, and can change the value by a third or more.", "Its stability wasn't tested further by a spectrum from frozen waves.", "The remaining notes are on the crystal's structure and ground state.", "The magnetic order is undecided, since the lowest states are too close to rank with confidence.", "In its magnetic order, a distortion shifts atoms by up to 0.02 Å, which is averaged out in the structure that is given."]}, "run_times": {"this_property": ["Drawing of randomly displaced supercells: 2 s on 4 vCPUs (AMD EPYC).", "r²SCAN single point, 19 runs (spin-polarised): from 16 min (180 atoms, 8 k-points) to 57 min (180 atoms, 2×2×2 k-mesh) on 32 vCPUs, summing to 9.1 h.", "r²SCAN single point, 18 runs (spin-polarised): from 10 min (108 atoms, 12 k-points) to 43 min (144 atoms, 16 k-points) on 16 vCPUs (AMD EPYC), summing to 6.9 h.", "r²SCAN single point, with its SCF unconverged (108 atoms, 18 k-points, spin-polarised): 3.5 h on 16 vCPUs (AMD EPYC).", "r²SCAN single point (108 atoms, 18 k-points, spin-polarised): 13 h on 32 vCPUs (Intel Xeon).", "phono3py and FourPhonon, phonon Boltzmann transport with three-phonon scattering and randomly sampled four-phonon processes, after a fit of force constants to given forces (18 atoms, 490 three-phonon q-points): 3.3 min on 16 vCPUs (Intel Xeon).", "Together these used 876 vCPU-hours."]}}